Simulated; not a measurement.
{"formula": "FrGeCl3", "space_group": "R3m", "property": "lattice thermal conductivity", "of": {"temperature_K": 600}, "method": {"name": "the phonons' Boltzmann equation with three-phonon, four-phonon and isotope scattering, and wave-like tunnelling between branches, on forces from r²SCAN+rVV10", "program": "The DFT code, phono3py 4.13 and FourPhonon 1.3, with our own scripts for the force constants", "known_error": "In our tests near 300 K, some in PBEsol, crystals that were too anharmonic for this method or had imaginary modes came out at 0.3 to 4 times the measured value."}, "notes": ["The crystal is taken as perfectly ordered, and any mixing of its elements on one kind of site, as in a solid solution, would usually lower the conductivity, and greatly if their masses differ widely.", "Fr is taken as one isotope, and the defects that radioactive decay leaves in a real crystal, which lower its conductivity, are left out.", "Wavevectors q are in the reciprocal axes of the conventional cell.", "The vibrations are calculated without spin–orbit coupling, which can shift them with such heavy atoms.", "The remaining notes are on the crystal's structure and ground state.", "Nearly all the compounds of Fr from which the hull is built are copies of like elements' compounds, so a missing competing phase is likelier than usual.", "The gap of a halide in r²SCAN+rVV10 is typically 25 to 35% too narrow, by our tests."], "caution": "Some of these results are doubtful; see the notes after them.", "values": {"conductivity_W_per_m_K": null}, "structure": {"cell": {"a": 7.637, "c": 9.343}, "sites": [["Fr", "3a", 0, 0, 0], ["Ge", "3a", 0, 0, 0.4862], ["Cl", "9b", 0.1518, 0.8482, 0.3499]], "relaxed_in": "r²SCAN+rVV10", "starting_structure": "a guess, made by putting other elements into another crystal's structure, with its cell estimated from like compounds, by learned potentials and a fit to DFT's volumes"}, "ground_state": {"method": "r²SCAN+rVV10", "program": "dft", "energy_above_hull_meV_per_atom": 0, "magnetic_order": "none"}, "notes_on_the_results": {"notes": ["The conductivity isn't settled, since in displacements as large as thermal motion's at 600 K the cubic forces are 37.0% of the harmonic ones, and we trust force constants of the lattice at rest only up to 30%. The fitted force constants give no imaginary phonon.", "Its phonons' widths are on average 27.2% of their frequencies, counting none as over 100%, where we trust this perturbation theory only up to 8%. Without four-phonon scattering, whose calculated rates are unsure once they are so high, the mean width would be 13.7%. The solution itself came to 0.30 W/(m K), as a mean over directions. That and the figures below may be far off, and count as no values. In our tests, crystals that were too anharmonic mostly came out at 0.4 to 0.9 times their measured conductivities, but CuI at 4 times. The force constants were fitted to the forces in 166 randomly displaced supercells, with Born charges found by perturbation theory with r²SCAN.", "By direction, the solution came to 0.29 W/(m K) in the plane of a and b, and 0.30 along c.", "The heat capacity is 1.30 MJ/(m³ K). In displacements as large as classical thermal motion's, the cubic forces are 37% of the harmonic ones. The strongest bonds set that figure, which says little of a loosely held atom. Over all the modes, most of which carry little heat, the phonons' widths are on average 27.2% of their frequencies, and would be 13.7% without four-phonon scattering. Four-phonon collisions make 38% of the scattering of those that carry the heat.", "Half of the heat is carried by phonons below 56 cm⁻¹, and nine tenths below 238, in a spectrum that reaches 304 and whose widest gap runs from 161 to 192. Half is carried by free paths of over 0.57 nm, in modes that hold 5.8% of the heat capacity. Half is carried by phonons that are faster than 1.6 km/s, and half by those that live longer than 0.30 ps. These medians follow whichever modes still carry the heat, so more scattering can raise them.", "By frequency, in steps of 25 cm⁻¹ from zero, the shares of the heat are 34, 11, 9, 6, 1, 3, 1, 1, 14 and 16%, with 4% above 250. By branch, counted from the lowest at each wavevector, the first 6 carry 13, 15, 14, 5, 4 and 2%, and the other 9 together 47%.", "These are the 8 modes with the largest shares of the heat on this mesh of 3,267 wavevectors, each with its number of equivalent wavevectors, its frequency, speed and lifetime, and their joint share: branch 3 at q = (1/11, 0, 0), ×6, 11 cm⁻¹, 2.5 km/s, 8.3 ps, 3.2%; branch 2 at q = (1/11, 0, 0), ×6, 7 cm⁻¹, 1.8 km/s, 12 ps, 2.3%; branch 1 at q = (1/11, 0, 0), ×6, 7 cm⁻¹, 1.5 km/s, 12 ps, 1.7%; branch 3 at q = (1/11, 0, 1/9), ×6, 17 cm⁻¹, 2.5 km/s, 5.4 ps, 1.7%; branch 2 at q = (0, 1/11, 1/9), ×6, 11 cm⁻¹, 1.6 km/s, 12 ps, 1.6%; branch 2 at q = (0, 0, 1/9), ×2, 7 cm⁻¹, 1.8 km/s, 22 ps, 1.3%; branch 1 at q = (0, 0, 1/9), ×2, 7 cm⁻¹, 1.8 km/s, 22 ps, 1.3%; branch 3 at q = (0, 1/11, 1/9), ×6, 16 cm⁻¹, 2.4 km/s, 4.2 ps, 1.2%. The modes nearest Γ also stand for the longer waves that the mesh misses, so their shares, and those of the lowest frequencies, depend on the mesh. The four-phonon rates are sampled at random, so the lifetime and share of a mode that is scattered mostly that way can be far off.", "It would be 38% higher without four-phonon scattering, the same with one isotope of each element, and the same by relaxation times, which treat every collision as resisting the flow. Tunnelling between modes gives 49% of it, or 0.15 W/(m K), which is left out of the shares of the heat above. Our own correction for the longest sound waves, which phono3py's mesh samples poorly, gives 4% of the conductivity. In grains of 100 nm, whose walls scatter every phonon, it is 0.29 W/(m K), or 97% as much. That includes 0.15 W/(m K) of tunnelling, which was calculated again with the walls' scattering added to the modes' widths. Of the heat in those grains, tunnelling aside, half is carried below 67 cm⁻¹ and nine tenths below 239, and the lowest three branches carry 39%. Tunnelling isn't calculated again for the mean values without four-phonon scattering and with one isotope of each element, but is held at 0.15 W/(m K).", "By the fitted force constants, the lowest optical mode at Γ is 47 cm⁻¹, moving the atoms mostly perpendicular to c, with 43% of its kinetic energy on Fr, 29% on Ge and 28% on Cl; and the lowest mode of the waves that double the cell, at q = (1/2, 0, 1/2), is 27 cm⁻¹, with 83% of its kinetic energy on Fr and 12% on Cl. Under 40 cm⁻¹ the fit can be off by tens of cm⁻¹, and can hide a weak instability. A mode can be low because its atoms are heavy, so these shares needn't show which atom is held most loosely.", "At 600 K its phonons are strongly damped. Heat then also shifts their frequencies, which is left out, and can change the value by a third or more.", "A separate calculation of its harmonic spectrum, by frozen waves, found no imaginary mode at its own wavevectors."]}, "run_times": {"this_property": ["Drawing of randomly displaced supercells: 1 s on 4 vCPUs (AMD EPYC).", "r²SCAN+rVV10 single point, 166 runs: from 42 s (20 atoms, 6 k-points) to 4.0 min (30 atoms, 6 k-points) on 4 vCPUs, summing to 5.6 h.", "r²SCAN+rVV10 single point, 4 runs (30 atoms): from 45 s to 60 s (both of those: 12 k-points) on 16 vCPUs (Intel Xeon), summing to 3.5 min.", "r²SCAN DFPT permittivity and Born charges with their ground state (5 atoms, 108 k-points, 384-point k-mesh for the field's response in a reduced basis, 800-point k-mesh for the sum of the electric susceptibility): 6.8 min on 4 vCPUs (Intel Xeon).", "phono3py and FourPhonon, phonon Boltzmann transport with three-phonon scattering and randomly sampled four-phonon processes, after a fit of force constants to given forces (5 atoms, 3,267 three-phonon q-points): 4.8 min on 16 vCPUs (AMD EPYC).", "Together these used 25 vCPU-hours."]}}